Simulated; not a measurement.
{"formula": "AgSbO3", "space_group": "Fd-3m", "property": "relaxed structure and ground state", "method": {"name": "PBE", "program": "VASP 6.6.1", "in_general": "The crystal is relaxed with density functional theory in VASP, a plane-wave PAW code, using PBE, a GGA functional, with spin. DFT starts from a learned potential's guess (PET-MAD or PET-OMat) where that lies near the starting structure, and from the starting structure too where the guess goes far. A few collinear magnetic orders are tried wherever a moment survives, and the relaxation keeps the starting symmetry unless such an order lowers it. All this is at 0 K, for perfectly ordered crystals, without zero-point energy, spin–orbit coupling, a Hubbard U or long-range dispersion forces. VASP gives the energies, forces and stresses, and our own optimiser moves the atoms and the cell, with the stress corrected for the finite cutoff."}, "values": {"volume_Å3_per_atom": 14.21, "density_g_per_cm3": 6.49, "formation_energy_eV_per_atom": -0.936, "band_gap_eV": 0.08, "least_direct_gap_eV": 0.08, "magnetic_order": "none"}, "structure": {"origin_choice": 2, "cell": {"a": 10.437}, "sites": [["Ag", "16c", 0, 0, 0], ["Sb", "16d", 0.5, 0.5, 0.5], ["O", "48f", 0.4244, 0.125, 0.125]], "relaxed_in": "PBE", "starting_structure": "a measured one from the Crystallography Open Database", "before_relaxation": {"space_group": "Fd-3m", "origin_choice": 2, "cell": {"a": 10.244}, "sites": [["Ag", "16c", 0, 0, 0], ["Sb", "16d", 0.5, 0.5, 0.5], ["O", "48f", 0.426, 0.125, 0.125]]}}, "measured": ["Measured at 298 K: a = 10.244 Å (Laurita et al., Inorganic Chemistry, 2013; COD 4336321). The relaxed volume is 5.8% larger. In the measured cell, the relaxed fractional coordinates put every atom within 0.02 Å of its measured place."], "notes_on_the_results": {"notes": ["Relaxed AgSbO₃: space group Fd-3m, 20 atoms in the primitive cell, 14.21 Å³ per atom, 6.49 g/cm³", "Neighbours: Ag has 6 O at 2.59 Å. Sb has 6 O at 2.01 Å [SbO₆ octahedron, angles 85 to 95°]. O has 2 Sb at 2.01 Å (134° apart) and 2 Ag at 2.59 Å. The shortest Ag–Ag distance is 3.69 Å, Ag–Sb 3.69 Å and Sb–Sb 3.69 Å.", "Formation energy: −0.936 eV per atom, from fcc Ag (space group Fm-3m), rhombohedral Sb (space group R-3m) and O₂ molecules.", "Magnetism: no moments. No lower state came from starting with parallel or opposed spins.", "Band gap (PBE): 0.08 eV, direct, at Γ. The valence bands are as high at L, to within 0.01 eV."]}, "run_times": {"this_calculation": ["VASP, PBE single point, 6 runs (light settings): from 36 s (20 atoms, 16 k-points, spin-polarised) to 10 min (40 atoms, 32 k-points, spin-polarised) on 32 vCPUs, summing to 22 min.", "The learned potential PET-OMat, finite-difference Hessian to precondition DFT's relaxation, 2 runs (20 atoms): 8 to 9 s each on 4 vCPUs (AMD EPYC).", "VASP, PBE relaxation, 3 runs (20 atoms): from 70 s (4×4×4 k-mesh, 1 step) to 2.6 min (4×4×4 k-mesh, 4 steps) on 32 vCPUs (AMD EPYC), summing to 5.4 min.", "VASP, PBE single point with band energies (20 atoms, 6×6×6 k-mesh, bands at 46 k-points): 5.0 min on 32 vCPUs (AMD EPYC).", "Together these used 17 vCPU-hours."]}}